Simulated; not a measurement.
{"formula": "Zn2VWO6", "space_group": "P2_1/c", "property": "electric field gradients and quadrupole couplings", "method": {"name": "r²SCAN+U (U = 1 eV on V and 3 eV on W)", "program": "dft", "known_error": "In our tests on 74 crystals, none a known magnet or with a U, 83 quadrupole couplings lay typically 10% from the measured ones, but small ones can be far off, and in four salts with nearly degenerate d orbitals Fe's Mössbauer splittings were mostly 1.6 to 3 times too large."}, "notes": ["The gradients are for atoms at rest. Vzz is the tensor's principal value of largest size. A coupling is the size of eQVzz/h, for the isotope's tabulated quadrupole moment Q (Stone, IAEA, INDC(NDS)-0833, 2021). A site's number counts its element's sites in the structure's order.", "Spin–orbit coupling is left out, which can move the gradients at and beside W. In our tests it moved some heavy elements' by next to nothing, and Bi's in Bi₂Se₃ by over half.", "We haven't compared a gradient at W with measurement, so the known error doesn't cover it.", "The gradients are those of the magnetic state, whose order, uneven filling of the orbitals or slight distortion can give a site a gradient or an asymmetry that the structure's symmetry forbids. Where it makes a site's atoms differ, the largest is given. An NQR line leaves out the hyperfine field of that order, which would split it.", "The remaining notes are on the crystal's structure and ground state.", "The gap in r²SCAN+U may be too narrow, but a U on Mo or W can also open a gap in a crystal that is really a metal.", "The magnetic orders were compared without spin–orbit coupling, which is strong on W, and can change which is lowest.", "r²SCAN+U can choose the wrong magnetic order, or give one to a crystal that really has none."], "caution": "Some of these results are doubtful; see the notes after them.", "values": {"sites": {"Zn": {"Vzz_1e21_V_per_m2": -4.83, "asymmetry": 0.25, "isotope": "67Zn", "quadrupole_coupling_size_MHz": 14.2, "highest_NQR_line_MHz": 4.22}, "V": {"Vzz_1e21_V_per_m2": 5.92, "asymmetry": 0.81, "Vzz_axis": "at 87° to its shortest bond (to O)", "isotope": "51V", "quadrupole_coupling_size_MHz": 7.44, "highest_NQR_line_MHz": 1.48}, "W": {"Vzz_1e21_V_per_m2": 15.9, "asymmetry": 0.59}, "O1": {"Vzz_1e21_V_per_m2": -2.82, "asymmetry": 0.63, "isotope": "17O", "quadrupole_coupling_size_MHz": 1.75, "highest_NQR_line_MHz": 0.492}, "O2": {"Vzz_1e21_V_per_m2": -2.44, "asymmetry": 0.86, "isotope": "17O", "quadrupole_coupling_size_MHz": 1.51, "highest_NQR_line_MHz": 0.408}, "O3": {"Vzz_1e21_V_per_m2": -2.72, "asymmetry": 0.47, "isotope": "17O", "quadrupole_coupling_size_MHz": 1.69, "highest_NQR_line_MHz": 0.486}}}, "structure": {"cell": {"a": 5.198, "b": 5.182, "c": 9.258, "beta": 124.14}, "sites": [["Zn", "4e", 0.2594, 0.0274, 0.7469], ["V", "2a", 0, 0, 0], ["W", "2d", 0.5, 0, 0.5], ["O", "4e", 0.1049, 0.1783, 0.4342], ["O", "4e", 0.2738, 0.6853, 0.4353], ["O", "4e", 0.3669, 0.0848, 0.252]], "relaxed_in": "r²SCAN+U (U = 1 eV on V and 3 eV on W)", "starting_structure": "a calculated one from the Alexandria database"}, "ground_state": {"method": "r²SCAN+U", "program": "dft", "energy_above_hull_meV_per_atom": 90, "magnetic_order": "antiferromagnetic"}, "notes_on_the_results": {"notes": ["By Löwdin's projections, V's d orbitals hold 3.27 electrons, and dxy + dx²−y² − (dxz + dyz)/2 − dz² is +0.30, with z along the axis of Vzz. These counts move charge from anions to cations, so they compare only between sites with like neighbours, and to about 0.03 electron. A positive imbalance makes Vzz more positive, but uneven p orbitals, which aren't counted, often outweigh it.", "Where the asymmetry is near 1, Vzz's sign and axis say little.", "The remaining notes are on the crystal's structure and ground state.", "The lowest calculated mixture of competing phases rests on the fitted energy of W, with which that metal's compounds are usually off by 0.1 eV for each of its atoms, and seldom by over 0.3. Alloys and other metal-rich compounds of W are left out in r²SCAN+U, and one of them might lower the mixture.", "The electrons with a U may settle in several states, and this is the lowest that a search found in this cell."]}, "run_times": {"this_property": ["r²SCAN+U single point with electric field gradients (20 atoms, 200 k-points, spin-polarised): 55 s on 16 vCPUs (AMD EPYC).", "r²SCAN+U single point (20 atoms, 200 k-points, spin-polarised): 66 s on 16 vCPUs (AMD EPYC).", "Together these used 32 vCPU-minutes."]}}